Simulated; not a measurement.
{"formula": "Ca2Al2O5", "space_group": "Fmmm", "property": "lattice thermal conductivity", "of": {"temperature_K": 600}, "method": {"name": "the phonons' Boltzmann equation with three-phonon, four-phonon and isotope scattering, and wave-like tunnelling between branches, on forces from r²SCAN", "program": "The DFT code, phono3py 4.13 and FourPhonon 1.3, with our own scripts for the force constants", "known_error": "In our test of r²SCAN near 300 K on 7 crystals with such strongly damped phonons, it was typically a factor of 1.4 from the measured value, and mostly too low."}, "notes": ["The crystal is taken as perfectly ordered, and any mixing of its elements on one kind of site, as in a solid solution, would usually lower the conductivity, and greatly if their masses differ widely.", "The conductivity is a mean over directions, for the perfect lattice as it is at 0 K, whether or not that survives to this temperature.", "The force constants were fitted to the forces in 78 randomly displaced supercells, with Born charges found by perturbation theory with r²SCAN.", "The strongest bonds set the cubic forces' share, which says little of a loosely held atom.", "The carriers' medians are weighted by the heat that each mode carries, and that of the free path needn't be the product of the other two. These medians follow whichever modes still carry the heat, so more scattering can raise them.", "Branches are counted from the lowest at each wavevector.", "The phonons' mesh has 420 wavevectors, and a listed mode's share of the heat is that of all its equivalent wavevectors together. The modes nearest Γ also stand for the longer waves that the mesh misses, so their shares, and those of the lowest frequencies, depend on the mesh. The four-phonon rates are sampled at random, so the lifetime and share of a mode that is scattered mostly that way can be far off.", "Tunnelling between branches is in the conductivity, and is left out of the shares of the heat and of the medians.", "The grains' walls are taken to scatter every phonon. The values by axis within one grain have the bulk crystal's tunnelling.", "An element's sites are numbered in the order in which the structure lists them.", "Wavevectors q are in the reciprocal axes of the conventional cell.", "The remaining notes are on the crystal's structure and ground state.", "The crystal lies 28 meV per atom above another structure of this formula, a measured one (COD 9002389) in space group Ima2.", "The gap in r²SCAN is typically 20 to 30% too narrow, by our tests."], "caution": "Some of these results are doubtful; see the notes after them.", "values": {"conductivity_W_per_m_K": 3.2, "conductivity_by_axis_W_per_m_K": {"a": 3.4, "b": 2.8, "c": 3.3}, "isotopically_pure_conductivity_W_per_m_K": 3.2, "conductivity_in_100_nm_grains_W_per_m_K": 2.8, "conductivity_by_axis_within_one_100_nm_grain_W_per_m_K": {"a": 3.0, "b": 2.5, "c": 2.9}, "frequency_below_which_heat_is_carried_in_100_nm_grains_cm-1": {"50%": 111, "90%": 597}, "percent_of_heat_by_the_lowest_three_branches_in_100_nm_grains": 55, "lattice_thermal_diffusivity_mm2_per_s": 0.96, "isochoric_heat_capacity_MJ_per_m3_K": 3.32, "heat_carriers": {"median_free_path_nm": 7.9, "median_speed_km_per_s": 4.3, "median_lifetime_ps": 1.6, "percent_of_heat_capacity_that_carries_half_the_heat": 0.55}, "frequency_below_which_heat_is_carried_cm-1": {"50%": 90, "90%": 570}, "percent_of_heat_by_frequency_cm-1": {"0 to 100": 53, "100 to 200": 14, "200 to 300": 6, "300 to 400": 6, "400 to 500": 7, "500 to 600": 6, "600 to 700": 4, "over 700": 4}, "percent_of_heat_by_branch": {"1": 16, "2": 29, "3": 18, "4": 1, "5": 1, "6": 1, "7 to 54": 34}, "modes_that_carry_the_most_heat": [{"branch": 2, "at": "q = (1/7, 0, 1/3)", "equivalent_wavevectors": 4, "frequency_cm-1": 50, "speed_km_per_s": 5.0, "lifetime_ps": 12, "percent_of_heat": 4.3}, {"branch": 1, "at": "q = (0, 0, 1/3)", "equivalent_wavevectors": 2, "frequency_cm-1": 41, "speed_km_per_s": 5.2, "lifetime_ps": 18, "percent_of_heat": 4.3}, {"branch": 3, "at": "q = (1/7, 0, 0)", "equivalent_wavevectors": 2, "frequency_cm-1": 54, "speed_km_per_s": 8.3, "lifetime_ps": 9.1, "percent_of_heat": 4.1}, {"branch": 2, "at": "q = (0, 1/5, 0)", "equivalent_wavevectors": 2, "frequency_cm-1": 47, "speed_km_per_s": 5.2, "lifetime_ps": 13, "percent_of_heat": 3.7}, {"branch": 1, "at": "q = (1/7, 0, 0)", "equivalent_wavevectors": 2, "frequency_cm-1": 28, "speed_km_per_s": 4.3, "lifetime_ps": 28, "percent_of_heat": 3.4}, {"branch": 2, "at": "q = (1/7, 1/5, 1/3)", "equivalent_wavevectors": 8, "frequency_cm-1": 64, "speed_km_per_s": 4.7, "lifetime_ps": 5.1, "percent_of_heat": 3.0}, {"branch": 3, "at": "q = (0, 1/5, 0)", "equivalent_wavevectors": 2, "frequency_cm-1": 65, "speed_km_per_s": 7.2, "lifetime_ps": 5.6, "percent_of_heat": 3.0}, {"branch": 2, "at": "q = (1/7, 1/5, 0)", "equivalent_wavevectors": 4, "frequency_cm-1": 57, "speed_km_per_s": 5.0, "lifetime_ps": 5.9, "percent_of_heat": 2.3}], "heat_capacity_weighted_anharmonic_linewidth_percent_of_frequency": 7.4, "cubic_forces_at_classical_thermal_displacements_percent_of_harmonic": 20, "four_phonon_percent_of_heat_carrying_phonons_scattering": 20, "tunnelling_percent_of_conductivity": 35}, "structure": {"cell": {"a": 7.439, "b": 7.616, "c": 14.447}, "sites": [["Ca", "16m", 0, 0.227, 0.1437], ["Al", "8d", 0.25, 0, 0.25], ["Al", "8g", 0.3232, 0, 0], ["O", "8f", 0.25, 0.25, 0.25], ["O", "8h", 0, 0.3356, 0], ["O", "8i", 0, 0, 0.2619], ["O", "16n", 0.2185, 0, 0.1082]], "relaxed_in": "r²SCAN", "starting_structure": "a calculated one from the Alexandria database"}, "ground_state": {"method": "r²SCAN", "program": "dft", "energy_above_hull_meV_per_atom": 28, "magnetic_order": "none"}, "notes_on_the_results": {"notes": ["The conductivity would be 20% higher without four-phonon scattering, and unchanged in the relaxation-time approximation.", "Our own correction for the longest sound waves, which phono3py's mesh samples poorly, gives 10% of the conductivity.", "Tunnelling isn't calculated again for the mean values without four-phonon scattering, with one isotope of each element and in grains, but is held at 1.1 W/(m K).", "By the fitted force constants, the lowest optical mode at Γ is 154 cm⁻¹, with 83% of its kinetic energy on O (56% on O4 and 16% on O1) and 14% on Al (14% on Al2); and the lowest mode of the waves that double the cell, at the zone-boundary point q = (0, 1, 0), is 77 cm⁻¹, with 41% of its kinetic energy on Al (31% on Al1), 40% on Ca and 19% on O.", "At 600 K its phonons are strongly damped. Heat then also shifts their frequencies, which is left out, and can change the value by a third or more.", "A separate calculation of its harmonic spectrum, by frozen waves, found no imaginary mode at its own wavevectors."]}, "run_times": {"this_property": ["Drawing of randomly displaced supercells: 2 s on 4 vCPUs (AMD EPYC).", "r²SCAN single point, 68 runs: from 10 s (90 atoms, 4 k-points) to 27 s (90 atoms, 6 k-points) on 16 vCPUs, summing to 17 min.", "r²SCAN single point, 14 runs: from 13 s (54 atoms, 4 k-points) to 26 s (54 atoms, 2×2×2 k-mesh) on 4 vCPUs (AMD EPYC), summing to 4.8 min.", "r²SCAN DFPT permittivity and Born charges with their ground state (18 atoms, 45 k-points, further k-points of its own for the field's response): 13 s on 16 vCPUs (AMD EPYC).", "phono3py and FourPhonon, phonon Boltzmann transport with three-phonon scattering and randomly sampled four-phonon processes, after a fit of force constants to given forces (18 atoms, 420 three-phonon q-points): 3.8 min on 16 vCPUs (AMD EPYC).", "Together these used 5.9 vCPU-hours."]}}